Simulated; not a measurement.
{"formula": "Fe3SnGe2", "space_group": "P6/mmm", "property": "magnetocrystalline anisotropy and orbital moments", "method": {"name": "r²SCAN with spin–orbit coupling, in the projected form, by second variation, summed by tetrahedra, without the spins' canting", "program": "dft", "known_error": "On 20 ferromagnetic metals in our tests, given their measured structures and orders, it had the measured easy direction for 16 and the anisotropy constant within a factor of two for 10, but another order can reverse its sign. r²SCAN has no unique form for spins that can tilt. On 60 random magnets with small cells, in the DFT code but with smearing, older PAW data and coarser k-meshes, the spin–orbit part in its multicollinear form, which we trust less, differed from the projected form's by a median of 21%, and had the other sign for 6."}, "notes": ["The anisotropy is for 0 K, and includes the dipolar energy. We haven't tested the orbital moments against measurements.", "The remaining notes are on the crystal's structure and ground state.", "r²SCAN puts the magnetic metals Cr, Fe and Co too low in energy beside many of their compounds, so one that has been made can seem unstable, most of all where that element is among its competing phases. r²SCAN puts grey tin, the reference for Sn, about 0.1 eV per atom too far below white tin, the metal (against the real difference in Mehl et al., arXiv:2010.07168). So a metal's formation energy can be about 0.1 eV too high for each Sn atom, as our fit to measured intermetallics also finds, with a wide scatter. That changes its energy above the hull only where elemental Sn is a competing phase.", "r²SCAN can give a metal moments that are too large, or that the real one lacks, and can choose the wrong order."], "structure": {"cell": {"a": 5.203, "c": 4.011}, "sites": [["Fe", "3f", 0.5, 0, 0], ["Sn", "1a", 0, 0, 0], ["Ge", "2d", "1/3", "2/3", 0.5]], "relaxed_in": "r²SCAN", "starting_structure": "a calculated one from the Open Quantum Materials Database"}, "values": {"anisotropy_constant_MJ_per_m3": -1.09, "anisotropy_energy_meV_per_magnetic_atom": -0.21, "easy_plane_at_right_angles_to": "c", "direction_is_clear_of_the_k_point_error": true, "orbital_moments_μB": {"spins along c": {"Fe": 0.06, "Sn": 0.001}, "spins along a": {"Fe": 0.055, "Sn": 0.011}}}, "ground_state": {"method": "r²SCAN", "program": "dft", "energy_above_hull_meV_per_atom": 95, "magnetic_order": "antiferromagnetic"}, "notes_on_the_results": {"notes": ["In the calculated order, spins are parallel out to 2.60 Å, and opposed in all of the Fe–Fe pairs at 4.01 Å and in none at 4.51 Å. The real crystal's pattern can be another.", "Spin–orbit coupling is added to the collinear state by second variation. In r²SCAN the spin moments within atomic spheres are Fe ±2.42, Sn ±0.10 μB.", "The spins lie in the plane at right angles to c. Along c they cost 0.213 meV per magnetic atom more, so K = −1.09 MJ/m³, to within about 0.03 from the k-points and how they are summed.", "In meV per magnetic atom, the energy along a less that along c is made of −0.120 from spin–orbit coupling in second variation with smearing, +0.001 from removing the smearing and −0.094 from the dipolar fields between the atoms (without a sample's shape). Half the change in each element's spin–orbit energy is Fe +0.045, Sn −0.067, Ge −0.087. That splits what two elements cause together equally between them, and would add up to the first part if second order were exact.", "Orbital moments are means over a site's atoms, projected on orthogonalised (Löwdin) atomic orbitals, in second variation, and positive where parallel to the atom's spin.", "The dipolar part is summed over the spin density of the run without spin–orbit coupling. It leaves out each atom's field on itself, taking an atom to be all the points that lie nearest to it. With touching spheres as the atoms, it would be −0.093 meV per magnetic atom, in place of −0.094.", "In its projected form, r²SCAN sees the spin density only along the direction that is being tested, so a tilt of the spins away from that direction has no exchange field. Symmetry lets the spins cant when they lie along some of these directions. The projected form leaves out the energy of that canting, which can exceed the whole anisotropy, and reverse its sign.", "The finest k-mesh has 1,960 points. The directions' energies are summed on it by tetrahedra, which have no smearing but converge more slowly with the k-mesh. The density, the spin and orbital moments and the elements' shares have a Gaussian smearing of 0.1 eV. The PAW data and the cutoff, of 561 eV, are the defaults of the DFT code."]}, "run_times": {"this_property": ["r²SCAN single point (12 atoms, 245 k-points, spin-polarised): 25 s on 4 vCPUs (Intel Xeon).", "NumPy and SciPy, dipolar sum over the spin density: 8 s on 4 vCPUs (Intel Xeon).", "r²SCAN single point with force-theorem magnetic anisotropy, continued from the converged state (12 atoms, 245 k-points, 1,960-point k-mesh for the non-self-consistent bands, spin-polarised): 5.8 min on 4 vCPUs (Intel Xeon).", "Together these used 25 vCPU-minutes."]}}